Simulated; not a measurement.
{"formula": "Mg3PtGa", "space_group": "P2_1/c", "property": "orbital make-up of the electronic states", "method": {"name": "r²SCAN, with Löwdin's projections of the states", "program": "our DFT code", "known_error": "In our tests on 61 crystals, our DFT code and VASP agreed within 0.05 eV on a centre and 1 point on a share nine times in ten, but another choice of orbitals often changes a share by 10 to 60% of itself, and typically moves a centre by 0.1 eV, or by 0.3 for an early metal's d and 0.7 for a metal's p."}, "notes": ["Our DFT code projects the states on free atoms' orbitals, made orthogonal by Löwdin's method, and our own script averages over energy, so counts and shares are approximate.", "A shell's centre is the mean energy of the middle 80% of its filled states, over all its element's atoms, and its marks are the means around their 10% and 90% points. Its count includes its share of the bonds, so a formally empty shell has one too.", "Energies are from the Fermi level, and states are counted down to −12 eV, or −17 for Ga 4s and Ga 4p. A shell may have gaps between its marks, so its centre is a mean and needn't be a level. Weight in a distant band can pull a mark far out, and the centre too.", "Densities of states are of both spins, and are converged to about 5%, except beside narrow peaks and in dips. Those at the Fermi level are averaged over about 0.1 eV, so beside a steep edge they take in its tail.", "These states are calculated without spin–orbit coupling, which would split Pt 5d."], "caution": "Some of these results are doubtful; see the notes after them.", "structure": {"cell": {"a": 6.799, "b": 6.391, "c": 8.912, "beta": 103.46}, "sites": [["Mg", "4e", 0.1272, 0.1438, 0.4246], ["Mg", "4e", 0.217, 0.5406, 0.6305], ["Mg", "4e", 0.3019, 0.0391, 0.7509], ["Pt", "4e", 0.0708, 0.7465, 0.3591], ["Ga", "4e", 0.4501, 0.6986, 0.9681]], "relaxed_in": "r²SCAN", "starting_structure": "a calculated one from the Alexandria database"}, "values": {"filled_shells": {"Pt 5d": {"electrons_per_atom": 9.5, "centre_eV": -3.56, "lower_mark_eV": -4.5, "upper_mark_eV": -2.4}, "Ga 4s": {"electrons_per_atom": 1.5, "centre_eV": -6.23, "lower_mark_eV": -8.6, "upper_mark_eV": -2.0}, "Ga 4p": {"electrons_per_atom": 3.1, "centre_eV": -2.66, "lower_mark_eV": -6.1, "upper_mark_eV": -0.4}}, "states_at_the_fermi_level_per_eV_per_atom": 0.32, "mean_states_per_eV_per_atom_in_ranges_from_the_fermi_level": {"−1.5 to 0 eV": 0.36, "−0.3 to 0 eV": 0.35, "0 to 0.3 eV": 0.34, "0 to 1.5 eV": 0.27}, "shares_at_the_fermi_level_percent": {"Ga 4p": 39, "Pt 5d": 8, "Ga 4s": 4, "the rest": 49}, "states_at_the_fermi_level_per_eV_per_atom_of_its_element": {"Pt 5d": 0.13, "Ga 4s": 0.06, "Ga 4p": 0.61}}, "ground_state": {"method": "r²SCAN", "program": "our DFT code", "energy_above_hull_meV_per_atom": 75, "magnetic_order": "none"}, "notes_on_the_results": {"notes": ["Within 1.5 eV of the Fermi level the density of states, per eV and atom and averaged over about 0.1 eV, is highest (0.38) at −0.60 eV. Within 1.5 eV of the Fermi level it is lowest (0.19) at +1.25 eV.", "The rest of the states lies in shells that aren't named, such as most elements' outer s, or in no orbital, as between the atoms. At the Fermi level it is so large that the named shells are a poor description. Most metals' empty p shells aren't projected on, so their neighbours' counts and shares take in part of that weight."]}, "run_times": {"this_property": ["Our DFT code, r²SCAN single point with density of states (20 atoms, 144 k-points, 880-point k-mesh for the density of states): 2.0 min on 16 vCPUs (Intel Xeon)."]}}